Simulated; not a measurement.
{"series": "SiCH3* + H* → CH4* + Si* on tetragonal MoSi₂(112)", "what_changes": "the layer that covers the face", "about": "These values are gathered from the members' own records, and the series may have further members that aren't given here. A pair of members is compared in the methods that have both. The methods disagree on it if two put it in opposite orders, each by more than any stated margin, and it's otherwise too close to tell if one is within that margin. Signs are counted likewise. A percentage is null where the mean size is within the margin. Agreement between methods doesn't show that they're right.", "quantities": [{"quantity": "the top above the reactants, in eV", "methods_and_checks": ["Plane-wave PAW DFT. rev-vdW-DF2 made the structures and vibrations, from starts that learned potentials proposed, and r²SCAN+rVV10, optB88-vdW and RPBE are single points on those structures. optB88-vdW is close kin to rev-vdW-DF2, so their agreement shows little. RPBE has no dispersion, so it binds large fragments too weakly, to the slab and to each other. A star marks what is adsorbed. Energies are electronic, with no zero-point energy unless they say so. PET-MAD ran with D3 dispersion. A covered cell keeps its whole layer, and no barrier to getting through that is counted. Against 15 barriers of small molecules on Ru, Rh, Ir and NiAl, derived from measurements (three are those of functionals that match molecular beams, one of them RPBE), the mean absolute error was 0.41 eV (46% of the mean size) in rev-vdW-DF2, 0.50 (55%) in r²SCAN+rVV10, 0.35 (39%) in optB88-vdW and 0.16 (18%) in RPBE. On average rev-vdW-DF2 put the 7 from the gas 0.56 eV (77%) too low, the 5 splittings on the surface 0.29 eV (31%) too low and the 3 recombinations 0.28 eV (22%) too high. In rev-vdW-DF2, 29 differences between them of over 0.2 eV (0.87 on average) were 58% off, and 86% had the right sign. So rev-vdW-DF2 missed our pass mark (0.2 eV and 25%, with differences under 50% off and 85% right in sign). RPBE met it. Trends between faces are barely tested. No measured case had a halogen, a precursor or a large ligand, or was on Mo or a silicide. That check is of clean faces. Among spectators only two values were checked, water's binding among O on Ru and CO's barrier to burning among O on Rh (with 0.44 of a layer, against the measured 0.5), and the mean absolute error was 0.18 eV (20% of the mean size) in rev-vdW-DF2, 0.33 (37%) in r²SCAN+rVV10, 0.18 (21%) in optB88-vdW and 0.27 (30%) in RPBE. These are too few for a pass."], "members": [{"member": "none", "rev-vdW-DF2": 2.17, "r²SCAN+rVV10": 2.44, "optB88-vdW": 2.24, "RPBE": 2.14}, {"member": "O*, 18 in the cell, or 14.5 a nm²", "note": "Its own record lists doubts. ", "rev-vdW-DF2": 1.86, "r²SCAN+rVV10": 1.74, "optB88-vdW": 2.08, "RPBE": 1.74}], "agreement": {"margin": 0.05, "all methods but RPBE": {"on_each_member's_sign": {"agree": 2, "disagree": 0}, "on_each_pair's_order": {"agree": 1, "disagree": 0}}, "all methods": {"on_each_member's_sign": {"agree": 2, "disagree": 0}, "on_each_pair's_order": {"agree": 1, "disagree": 0}}, "r²SCAN+rVV10 against rev-vdW-DF2": {"on_each_member's_sign": {"agree": 2, "disagree": 0}, "on_each_pair's_order": {"agree": 1, "disagree": 0}, "mean_difference": 0.075, "mean_absolute_difference_as_percent_of_the_mean_size": 9.7, "mean_absolute_difference_in_changes_between_members_as_percent_of_their_mean_size": 125.8}, "optB88-vdW against rev-vdW-DF2": {"on_each_member's_sign": {"agree": 2, "disagree": 0}, "on_each_pair's_order": {"agree": 1, "disagree": 0}, "mean_difference": 0.145, "mean_absolute_difference_as_percent_of_the_mean_size": 7.2, "mean_absolute_difference_in_changes_between_members_as_percent_of_their_mean_size": 48.4}, "RPBE against rev-vdW-DF2": {"on_each_member's_sign": {"agree": 2, "disagree": 0}, "on_each_pair's_order": {"agree": 1, "disagree": 0}, "mean_difference": -0.075, "mean_absolute_difference_as_percent_of_the_mean_size": 3.7, "mean_absolute_difference_in_changes_between_members_as_percent_of_their_mean_size": 29.0}}}]}